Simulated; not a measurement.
{"title": "F• breaking the Ge–Ge back bond of (*Ge)₂(*GeF)GeF, on Ge(100)-(2×1), with one F on each dimer atom", "sort": "a radical's attack on a back bond", "process": "chemical etching, by neutral molecules or atoms in a vacuum, with no ions, light or solvent", "equation": "(*Ge)₂(*GeF)GeF + F(g) → (*Ge)(*GeF)GeF₂ + *Ge•", "notation": "A star marks an atom that is bound to the rest of the solid, a dot a dangling bond, and (g) one molecule or atom in the gas.", "surface": "Ge(100)-(2×1), with one F on each dimer atom. It was made from the H-ended face, with F in place of each H.", "molecules": ["F, fluorine atom"], "series": [{"series": "A radical breaks one of a surface atom's bonds (the surface: Ge(100)-(2×1), with one F on each dimer atom; the site: 1; the bond: to *Ge (a back bond); the atom's end groups: F; the atom's bonds to the solid: 3; the atom that the radical attacks: the reacting one)", "what_changes": "the etchant", "here": "F"}, {"series": "A radical breaks one of a surface atom's bonds (the etchant: F; the surface: Ge(100)-(2×1), with one F on each dimer atom; the site: 1; the atom's end groups: F; the atom's bonds to the solid: 3; the atom that the radical attacks: the reacting one; the kind of bond: one to the solid)", "what_changes": "the bond", "here": "to *Ge (a back bond)"}, {"series": "A radical breaks one of a surface atom's bonds (the etchant: F; the atom's end groups: F; the atom's bonds to the solid: 3; the atom that the radical attacks: the reacting one; the kind of bond: one to the solid)", "what_changes": "the surface and its site, and where an atom has unlike bonds the one that breaks", "here": "Ge(100)-(2×1), with one F on each dimer atom; site 1; (*Ge)₂(*GeF)GeF; bond to *Ge (a back bond)"}, {"series": "A radical breaks one of a surface atom's bonds (the etchant: F; the surface: Ge(100)-(2×1), with one F on each dimer atom; the site: 1; the atom's end groups at first: F; the atom that the radical attacks: the reacting one; the kind of bond: one to the solid; the earlier steps' gas: F₂)", "what_changes": "the number of earlier steps on that atom, and where an atom has unlike bonds the one that breaks", "here": "0, (*Ge)₂(*GeF)GeF, bond to *Ge (a back bond)"}, {"series": "A radical breaks one of a surface atom's bonds (the etchant: X; the surface: Ge(100)-(2×1), with one X on each dimer atom; the site: 1; the bond: to *Ge (a back bond); the atom's end groups: X; the atom's bonds to the solid: 3; the atom that the radical attacks: the reacting one)", "what_changes": "the halogen X", "here": "F"}], "method": {"slab": "The slab was cut from the bulk crystal, with 7 atomic layers and an H-capped back. The lowest 2 layers and their H are held. For this record DFT relaxed all but the 32 held atoms of the slab's 80 (Ge₅₆H₁₆F₈), in a periodic cell of 11.31 by 11.31 Å at 90° (1.28 nm²) that is 25 Å high.", "dft": "Plane-wave PAW DFT, with a cutoff of 570 eV (around which the plane waves fade out), a 2×2 mesh of k-points shifted from Γ by 0.5 and 0.5 of a step, Gaussian smearing of 0.01 eV and a dipole correction. Each gas is one molecule in a box, at the same cutoff. Structures were converged on r²SCAN+rVV10's own forces, to 0.03 eV/Å unless a doubt says otherwise, by our optimiser, in which a learned potential only chooses the next point. Each energy is then a single point with a search for lower electronic states, magnetic ones included. The values in HSE06-D3(BJ), rev-vdW-DF2 and RPBE are such single points on r²SCAN+rVV10's structures, and not those methods' own minima or saddles. RPBE has no dispersion term, so can put a state that dispersion binds, as it does a large adsorbed molecule, far too high.", "search": "Paths were searched with the potential PET-MAD (PET-MAD-S 1.6, learned from r²SCAN without spin), with D3(BJ) added. From 2 choices of reacting atoms it relaxed 99 poses with the bonds half made, tried to climb from 8 of them to saddles, and drove the bonds from 26 other starts, and found 2 paths, repeats included. The lowest paths, if any, were then tried in DFT. A lower path, or another reaction altogether, may exist. Any barrier between the gas and the path's start wasn't searched for in DFT. Beside those counts, a second search from 25 new starts, with another learned potential, offered DFT two further paths. Paths that begin after some other reaction were refused. That was so for 24 of the first search's tries, so another reaction may come first. The lowest product was also sought by a second search, from new starts. Products with no other broken bond were also sought from every side of the bond. DFT's best path from those searches began with the radical already bound. In a further try DFT led the etchant to the bond along 5 open lines, which PET-MAD had helped to choose. On a line, one of the etchant's atoms was held near points 0.2 Å apart while the rest relaxed roughly, and was then let go. Saddles were sought freely from the humps of any line that ended as asked. Of 5 starts, 1 gave the step's new bonds with no other change, and 4 took the etchant to another atom or bond. The path that is given came from that try.", "zero_point_terms": "They are harmonic, from the vibrations of 9 atoms at and around the reacting bonds, with all the others held.", "warnings": "The optimiser's points go through the program's interface for dynamics, which can warn of a trajectory's energy whenever the search jumps to an unrelated structure. A real change of electronic state at a given structure shows against its single point, and is then listed as a doubt."}, "known_errors": ["For five abstractions of H from silanes and germane by H or Br atoms in the gas, whose measured activation energies are 0.03 to 0.22 eV, r²SCAN+rVV10 and HSE06-D3(BJ) gave no barrier, and CCSD(T) on r²SCAN+rVV10's paths was 67% too low, so all missed our mark. The highest step of one atom's removal didn't predict the measured activation energies of eight whole etches of Si and SiO₂, and missed our mark. Three of those, all by halogens or their atoms, had a stage for which no path to a stable product was found, and the other five were off by 0.8 eV on average (about 80%).", "In a random 44 steps with a whole barrier, a harder search from another seed moved that by a mean 0.04 eV (3%), and lowered no highest saddle by over 0.05 eV, but in two it found only a barrier 0.3 or 0.5 eV (5 or 48%) higher. Of eight with a partial or stray path, it lowered one by 1.05 eV (75% of those barriers' mean). Of 11 with no barrier, it gave a saddle in one. ", "Energies are electronic ones, extrapolated to no smearing, with no zero-point, thermal or entropy terms and no spin–orbit coupling. They hold for this slab and coverage, and the slab's size wasn't varied for this case."], "doubts": ["Semilocal DFT spreads an unpaired electron too widely, which usually lowers a radical's barriers, and can remove them.", "Some of these results are doubtful; see the notes after them."], "reacting_bonds": {"mechanism_searched": "The radical binds to the reacting Ge atom, and the bond parts. An attack on the bond's other atom is another step.", "site_and_mechanism": "directly", "bonds_to_form": ["Ge49–F81"], "bonds_to_break": ["Ge49–Ge41"]}, "outcome": "No barrier was found along this path. DFT followed it to the reacted state. It starts 0.12 eV below the reactants apart, with the gas's nearest atom 2.9 Å from one of the surface's. The etchant was led in along one line, and was let go 2.1 Å from the atom at which it was aimed. From any point to a later one the energy rose by no more than 0.01 eV. On that line the radical first bound to the bond's other atom, and was led on from there. A free one would probably rest there, and the barrier onward from there isn't given.", "values": [{"quantity": "barrier from the path's start to its end, for a radical that is led past another atom"}, {"quantity": "reaction energy", "definition": "The energy of the path's end less that of the reactants apart. It's negative where the step releases energy. The product is the minimum in which this path ends, and may not be the lowest.", "eV": {"r²SCAN+rVV10": -3.1, "HSE06-D3(BJ)": -2.77, "rev-vdW-DF2": -3.42, "RPBE": -2.93}, "agreement": "The slab's 3 methods with dispersion agree on the sign, and span 0.65 eV, or 21% of r²SCAN+rVV10's value. RPBE, without dispersion, has the same sign as r²SCAN+rVV10.", "zero_point_term_to_add_eV": {"r²SCAN+rVV10": 0.04}}], "notes": ["A separate search over sites and conformers found no product of this equation alone that lies more than 0.05 eV below this path's.", "In HSE06-D3(BJ) the atoms' moments differ much from r²SCAN+rVV10's in the path's end."], "states": {"about": "All of these are r²SCAN+rVV10's, unless a key names another method. An atom's number is its place in the cell, and a bonded neighbour is any atom within about 1.3 times the sum of the covalent radii, which at a saddle can be a mere contact. Energies count from the surface before the step, with any arriving gas far away. Bader's charges are left out where their basins were doubtful, and on a slab with covalent bonds between like atoms, where their signs can mislead. Löwdin's are on another scale, and are too positive by the electrons that their orbitals miss, as their mean shows. Atoms' moments are Hirshfeld's. A slab's gap and edges are those of the whole thin slab at its k-points, surface states and underside included, so they aren't the material's own. Those points omit Γ, so they can overstate even the slab's gap, and serve only to compare states. The dipole is the whole cell's, and is positive where its positive end is on top.", "in_order": [{"state": "the surface before the step", "is": "a minimum", "lengths_Å": {"Ge49–Ge41": 2.44}, "bonded_neighbours_Å": {"Ge41": "Ge56 2.44, Ge49 2.44, Ge36 2.46, Ge33 2.46", "Ge49": "F73 1.73, Ge41 2.44, Ge42 2.44, Ge52 2.52"}, "loewdin_charges_e": {"Ge41": -0.04, "Ge49": 0.61, "mean of all atoms": 0.03}, "gap_eV": {"r²SCAN+rVV10": 1.36, "HSE06-D3(BJ)": 1.79}, "band_edges_from_the_vacuum_eV": {"r²SCAN+rVV10": {"highest_filled": -7.26, "lowest_empty": -5.89}, "HSE06-D3(BJ)": {"highest_filled": -7.58, "lowest_empty": -5.79}}, "dipole_e_Å": -1.73}, {"state": "the arriving gas", "is": "an atom of F", "bonded_neighbours_Å": {"F81": "none"}, "loewdin_charges_e": {"F81": 0.0, "mean of all atoms": 0.0}, "moments_muB": {"molecule": 1.0, "F81": 1.0}}, {"state": "the path's start", "is": "no minimum, but the outer end of the line along which the etchant was led", "energy_eV": -0.12, "lengths_Å": {"Ge49–F81": 4.37, "Ge49–Ge41": 2.44}}, {"state": "the path's end", "is": "a minimum", "energy_eV": -3.1, "lengths_Å": {"Ge49–F81": 1.73, "Ge49–Ge41": 3.11}, "bonded_neighbours_Å": {"Ge41": "Ge36 2.45, Ge56 2.45, Ge33 2.46", "Ge49": "F81 1.73, F73 1.76, Ge42 2.48, Ge52 2.50", "F81": "Ge49 1.73"}, "loewdin_charges_e": {"Ge41": -0.03, "Ge49": 1.0, "F81": -0.45, "mean of all atoms": 0.03}, "gap_eV": {"r²SCAN+rVV10": 0.0, "HSE06-D3(BJ)": 0.54}, "dipole_e_Å": -1.81}]}, "structures": {"about": "Positions in Å of the reacting groups and the atoms that hold them, with the vacuum along +z. The minima and saddles are r²SCAN+rVV10's. The slab is periodic in its plane, so two bonded atoms may be printed a cell apart.", "the path's start": "Ge33 2.83 5.66 12.69; Ge36 5.65 2.83 12.48; Ge41 4.29 4.19 14.02; Ge42 7.13 7.02 14.01; Ge49 6.18 5.13 15.24; Ge52 7.96 3.35 15.25; Ge56 3.35 2.31 15.26; F73 5.76 5.58 16.86; F81 3.54 5.52 18.70", "the path's end": "Ge33 2.82 5.66 12.69; Ge36 5.66 2.85 12.48; Ge41 4.33 4.23 14.00; Ge42 7.10 7.01 14.05; Ge49 6.71 5.23 15.73; Ge52 8.07 3.18 15.26; Ge56 3.38 2.35 15.26; F73 7.91 5.85 16.87; F81 5.31 5.21 16.74"}, "notes_on_the_results": {"doubts": ["In the path's end the total moment doesn't fit the number of electrons, since levels are partly filled over the k-points. That is no true spin state of one reacting site.", "The single point of the path's end has a force of 0.28 eV/Å, where the run that made its structure had 0.01."]}, "run_times": ["r²SCAN+rVV10 relaxation, with the learned potential PET-MAD choosing the steps, 5 runs (80 to 81 atoms): 45 to 8,444 s each on 16 vCPUs (AMD EPYC, Intel Xeon).", "r²SCAN+rVV10 single point, with a search for lower electronic states, 9 runs (80 to 81 atoms): 99 to 1,424 s each on 16 vCPUs (AMD EPYC, AMD EPYC 9755, Intel Xeon).", "search for the step's paths with the learned potential PET-MAD and D3(BJ) (81 atoms): 2,909 s on 16 vCPUs (AMD EPYC).", "starts for a second search with the learned potential PET-MAD and D3(BJ) (81 atoms): 129 s on 8 vCPUs (AMD EPYC).", "searches for saddles and their ends with a learned potential, and not DFT (81 atoms): 81 s on one shared H100.", "single points on a second search's paths with the learned potential PET-MAD and D3(BJ) (81 atoms): 70 s on 4 vCPUs (Intel Xeon).", "r²SCAN+rVV10 relaxation of a molecule in the DFT code, with the learned potential PET-MAD choosing the steps (1 atoms): 19 s on 8 vCPUs (AMD EPYC).", "r²SCAN+rVV10 single point of a molecule in the DFT code, with a search for lower electronic states (1 atoms): 22 s on 8 vCPUs (AMD EPYC).", "r²SCAN+rVV10 search for saddles and their ends in the DFT code, with the learned potential PET-MAD choosing the steps (81 atoms): 29,385 s on 16 vCPUs (Intel Xeon).", "search for the lowest product with the learned potential PET-MAD and D3(BJ) (81 atoms): 182 s on 16 vCPUs (AMD EPYC).", "first guesses at the step's saddles with the learned potential PET-MAD and D3(BJ) (81 atoms): 114 s on 16 vCPUs (AMD EPYC).", "relaxations with a learned potential, and not DFT (81 atoms): 12 s on one shared H100.", "checks of the proposed structures with the learned potential PET-MAD and D3(BJ) (81 atoms): 19 s on 8 vCPUs (AMD EPYC).", "rev-vdW-DF2 single point of a molecule in the DFT code, with a search for lower electronic states (1 atoms): 17 s on 8 vCPUs (AMD EPYC).", "RPBE single point of a molecule in the DFT code, with a search for lower electronic states (1 atoms): 8 s on 8 vCPUs (AMD EPYC).", "HSE06-D3(BJ) single point of a molecule in the DFT code, with a search for lower electronic states (1 atoms): 10 s on 8 vCPUs (AMD EPYC).", "rev-vdW-DF2 single point, with a search for lower electronic states, 2 runs (80 to 81 atoms): 132 to 166 s each on 16 vCPUs (AMD EPYC).", "RPBE single point, with a search for lower electronic states, 2 runs (80 to 81 atoms): 109 to 113 s each on 16 vCPUs (AMD EPYC, Intel Xeon 6975P-C).", "HSE06-D3(BJ) single point, with a search for lower electronic states, 2 runs (80 to 81 atoms): 24 to 50 s each on one H100.", "rev-vdW-DF2 single points on 2 structures in the DFT code, with a search for lower electronic states (81 atoms): 404 s on 16 vCPUs (Intel Xeon).", "RPBE single points on 2 structures in the DFT code, with a search for lower electronic states (81 atoms): 645 s on 16 vCPUs (Intel Xeon Platinum 8375C).", "HSE06-D3(BJ) single points on 2 structures in the DFT code, with a search for lower electronic states (81 atoms): 51 s on one H100.", "r²SCAN+rVV10 force constants by finite differences in the DFT code, 5 runs (80 to 81 atoms): 706 to 3,808 s each on 16 vCPUs (AMD EPYC, Intel Xeon, Intel Xeon Platinum 8488C).", "r²SCAN+rVV10 force constants by finite differences in the DFT code (1 atoms): 24 s on 8 vCPUs (AMD EPYC).", "search for open lines to the bond with the learned potential PET-MAD and D3(BJ) (81 atoms): 547 s on 16 vCPUs (AMD EPYC).", "r²SCAN+rVV10 search for a direct attack in the DFT code, with the learned potential PET-MAD choosing the steps, 5 runs (81 atoms): 2,128 to 3,497 s each on 16 vCPUs (AMD EPYC).", "search for an intact product with the learned potential PET-MAD and D3(BJ) (81 atoms): 188 s on 16 vCPUs (Intel Xeon)."]}